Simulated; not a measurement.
{"formula": "TlCuPu2O8", "space_group": "Cmmm", "property": "band gap", "method": {"name": "HSE06, without phonons or spin–orbit coupling", "program": "dft", "known_error": "We have no test on such magnets, and in our tests on four magnetic dioxides of actinides HSE06 missed the measured gap by 0.3 eV on average."}, "notes": ["Whether the gap is direct is judged in the zone of the magnetic cell, which is twice as large as the crystal's primitive cell and folds its bands.", "Spin–orbit coupling, which is left out, may narrow or close this gap.", "In our tests on 202 insulators with thallium, it took 0.15 eV off the gap in the median, and up to 1.0.", "HSE06 can hold up moments and open a false gap in a compound of more than divalent copper that is really a metal.", "HSE06 with spin–orbit coupling isn't set up here for magnets.", "The remaining notes are on the crystal's structure and ground state.", "r²SCAN binds monovalent Cu in oxides too weakly against divalent Cu and the metal, by about 0.1 eV for each Cu atom in our test against measurement. So it makes Cu₂O unstable against CuO and Cu, though the real one is stable.", "A partly filled 5f shell has several states in r²SCAN, and a calculation can end in one that is up to 0.1 eV per atom above the lowest, with another gap and another ranking of the magnetic orders.", "r²SCAN puts the filled 5f levels of plutonium too high and the empty ones too low, which can close a gap.", "Without a U, r²SCAN can turn an insulating oxide or halide with moments into a metal.", "r²SCAN can give a metal moments that are too large, or that the real one lacks, and can choose the wrong order."], "caution": "The crystal's structure or ground state is in some doubt; see the notes after the results.", "values": {"band_gap_eV": 0.82, "gap_type": "indirect", "least_direct_gap_eV": 0.93, "band_gap_with_spin_orbit_eV": null}, "structure": {"cell": {"a": 6.659, "b": 6.456, "c": 7.434}, "sites": [["Tl", "2a", 0, 0, 0], ["Cu", "2d", 0, 0, 0.5], ["Pu", "4l", 0, 0.5, 0.2645], ["O", "4i", 0, 0.3102, 0], ["O", "4j", 0, 0.2929, 0.5], ["O", "8o", 0.2159, 0, 0.2686]], "relaxed_in": "r²SCAN", "starting_structure": "a calculated one from the Alexandria database"}, "ground_state": {"method": "r²SCAN", "program": "dft", "energy_above_hull_meV_per_atom": 101, "band_gap_eV": 0.0, "band_gap_with_spin_orbit_eV": 0.0, "magnetic_order": "antiferromagnetic"}, "notes_on_the_results": {"notes": ["The structure was relaxed as a metal's, since r²SCAN leaves it no gap.", "The remaining notes are on the crystal's structure and ground state.", "The ground state's moments on plutonium are the spins alone, without the orbital moments that spin–orbit coupling brings. The real moments on plutonium, and their order, may be quite different, or they may vanish.", "Spin–orbit coupling takes the ground state's density of states at the Fermi level from 0.09 to 0.13 per eV per atom."]}, "run_times": {"this_property": ["HSE06 single point with band energies, 2 runs (24 atoms, 54 k-points, spin-polarised): 8.7 min (bands at 4 k-points) and 11 min (bands at 12 k-points) on 16 vCPUs (AMD EPYC).", "HSE06 single point with band energies (24 atoms, 54 k-points, bands at 12 k-points, spin-polarised): 8.9 min on 32 vCPUs (Intel Xeon).", "PBEsol+U single point, 2 runs (24 atoms, 8 k-points, spin-polarised): 6 to 7 s each on 4 vCPUs (AMD EPYC).", "PBEsol+U search for the lowest filling of the orbitals (24 atoms, 8 k-points, spin-polarised, light settings): 53 s on 4 vCPUs (AMD EPYC).", "Together these used 10 vCPU-hours."]}}